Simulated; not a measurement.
{"formula": "Li3Y3PuSe8", "space_group": "R-3m", "property": "electric field gradients and quadrupole couplings", "method": {"name": "r²SCAN+rVV10", "program": "dft", "known_error": "In our tests on 74 crystals, none a known magnet or with a U, 83 quadrupole couplings lay typically 10% from the measured ones, but small ones can be far off, and in four salts with nearly degenerate d orbitals Fe's Mössbauer splittings were mostly 1.6 to 3 times too large."}, "notes": ["The gradients are for atoms at rest. Vzz is the tensor's principal value of largest size. A coupling is the size of eQVzz/h, for the isotope's tabulated quadrupole moment Q (Stone, IAEA, INDC(NDS)-0833, 2021). A site's number counts its element's sites in the structure's order.", "Spin–orbit coupling is left out, which can move the gradients at and beside Pu. In our tests it moved some heavy elements' by next to nothing, and Bi's in Bi₂Se₃ by over half.", "The remaining notes are on the crystal's structure and ground state.", "A partly filled 5f shell has several states in r²SCAN, and a calculation can end in one that is up to 0.1 eV per atom above the lowest, with another gap and another ranking of the magnetic orders.", "r²SCAN puts the filled 5f levels of plutonium too high and the empty ones too low, so the real gap may be much wider than r²SCAN's.", "The ground state's band edges weren't searched for again with spin–orbit coupling, so its gap with that may be too wide. The ground state's two gaps alone don't show whether spin–orbit coupling has inverted the bands.", "With spin–orbit coupling a gap in r²SCAN+rVV10 is usually too narrow, unless the bands are inverted, so it needn't be nearer the real one than the gap without.", "r²SCAN+rVV10 can choose the wrong magnetic order, or give one to a crystal that really has none."], "caution": "The crystal's structure or ground state is in some doubt; see the notes after the results.", "values": {"sites": {"Li": {"Vzz_1e21_V_per_m2": 0.018, "asymmetry": 0.12, "isotope": "7Li", "quadrupole_coupling_size_MHz": 0.018, "highest_NQR_line_MHz": 0.009}, "Y": {"Vzz_1e21_V_per_m2": 1.06, "asymmetry": 0.49}, "Pu": {"Vzz_1e21_V_per_m2": null}, "Se1": {"Vzz_1e21_V_per_m2": -0.87, "asymmetry": 0.36}, "Se2": {"Vzz_1e21_V_per_m2": 2.76, "asymmetry": 0.6}}}, "structure": {"cell": {"a": 8.137, "c": 19.179}, "sites": [["Li", "9d", 0.5, 0, 0.5], ["Y", "9e", 0.5, 0, 0], ["Pu", "3a", 0, 0, 0], ["Se", "6c", 0, 0, 0.2487], ["Se", "18h", 0.1648, 0.8352, 0.0833]], "relaxed_in": "r²SCAN+rVV10", "starting_structure": "a calculated one from the Alexandria database"}, "ground_state": {"method": "r²SCAN+rVV10", "program": "dft", "energy_above_hull_meV_per_atom": 40, "magnetic_order": "antiferromagnetic"}, "notes_on_the_results": {"notes": ["In 10²¹ V/m², Vzz comes out as −14.7 (asymmetry 0.55) at Pu. That isn't given as a value, since the f shell may be partly filled, and this calculation can't be relied on for which of its orbitals are filled.", "Among the atoms of Li, Vzz lies along 3 different directions.", "The gradients are those of the magnetic state, whose order, uneven filling of the orbitals or slight distortion can give a site a gradient or an asymmetry that the structure's symmetry forbids. Where it makes a site's atoms differ, the largest is given. Vzz runs from +0.92 to +1.06 at Y and from −1.64 to +2.76 at Se2. An NQR line leaves out the hyperfine field of that order, which would split it.", "The remaining notes are on the crystal's structure and ground state.", "The ground state's moments on plutonium are the spins alone, without the orbital moments that spin–orbit coupling brings. The real moments on plutonium, and their order, may be quite different, or they may vanish."]}, "run_times": {"this_property": ["r²SCAN+rVV10 single point with electric field gradients (30 atoms, 64 k-points, spin-polarised): 2.9 min on 16 vCPUs (Intel Xeon)."]}}